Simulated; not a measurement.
{"material": "amorphous Si₀.₈Y₀.₂O₁.₉ on GaN", "family": "amorphous insulators on GaN and silicon carbide", "design": {"channel": "GaN", "host": "Si", "guest": "Y", "share": 0.2, "nitrogen": 0}, "what": "one periodic stack of amorphous Si₀.₈Y₀.₂O₁.₉ and GaN(0001), with two interfaces", "formula": "Ga120Y8H18N120O85Si32", "method": "Quenched from the melt with the learned potential PET-MAD, and partly relaxed in r²SCAN with the channel's inner planes held. The barriers use this stack's line-up, HSE06 edges for the channel, and dielectric-dependent PBE0 edges for the vibrating glass. The channel is two mirrored halves, whose backs are capped with hydrogen and face each other across a gap.", "check_against_measurements": {"summary": "Barriers for holes were compared with 18 photoemission values from three groups, mostly of simple oxides on GaN. A change of insulator within one group's values was 0.63 eV off, against 1.03 eV for predicting no change, but among the metal oxides alone it was hardly better than predicting no change. Barriers for electrons failed the same check (1.6 eV off, no better than no change), and oxynitrides, the interface's own dipole and the other properties are unchecked.", "properties": {"barrier for holes": {"bar": "missed, with an error in a change of 0.63 eV, where 0.5 was allowed and predicting no change gives 1.03", "least_change_taken_as_resolved": "0.65 eV"}}, "failed": {"barrier for electrons": "an error in a change of 1.63 eV, against a bar of 0.50 and 1.60 for predicting no change"}}, "known_limit": "Against 12 measured cases on GaN and SiC, ten of this method's conduction edges were within about 0.8 eV, as often high as low. MgO's was about 3 eV too low, and that of an oxide of Al and Ti 1.5 eV too high. So a change in the barrier for electrons between insulators was no better than predicting none.", "caveats": ["By our own rule, a cell is partly crystallised if its cations' strongest Bragg peak is over half a perfect crystal's. Glassy ones have 0.15 to 0.4 of it, and some lie between.", "The hybrid's gaps of these glasses can miss those of real films by about 2 eV either way. Silica's is 9.9 eV against a measured 8.9 (Afanas'ev and Stesmans, 2000), and MgO's barriers on GaN are 2.3 eV for holes and 0.1 for electrons, against a measured 1.2 and 2.8 (Supardan and colleagues, 2019)."], "against_photoemission": "This very pair wasn't compared. In the check's SiO₂ on GaN, the barrier for holes is within 0.1 eV of the median of 2 series of measurements (whose values span 1.2 eV). This design may miss by another amount.", "quench_ps": 13.8, "partly_crystallised": false, "strongest_bragg_peak_of_the_cations": 0.231, "barriers_ev": {"electrons": 3.017, "holes": 2.375}, "r2scan_gap_at_one_k_point_ev": 1.733, "largest_force_left_ev_angstrom": 0.074, "structure_from_learned_potential": {"lattice_angstrom": [[9.567, 5.524, 0.0], [-9.567, 5.524, 0.0], [0.0, 0.0, 47.011]], "sites_fractional": [["Ga", 0.002, 0.5135, 0.5993], ["Ga", 0.1669, 0.8429, 0.5972], ["Ga", 0.9985, 0.0065, 0.5941], ["Ga", 0.1677, 0.3386, 0.5982], ["Ga", 0.3345, 0.6723, 0.5985], ["Ga", 0.3384, 0.1768, 0.5971], ["Ga", 0.5085, 0.5018, 0.5949], ["Ga", 0.6659, 0.8372, 0.5956], ["Ga", 0.5013, 0.0023, 0.5979], ["Ga", 0.6696, 0.3368, 0.5995], ["Ga", 0.8296, 0.6711, 0.5971], ["Ga", 0.8333, 0.1732, 0.5919], ["N", 0.1697, 0.6751, 0.5836], ["N", 0.3349, 0.0064, 0.5847], ["N", 0.1699, 0.1734, 0.5833], ["N", 0.3375, 0.5043, 0.5847], ["N", 0.4991, 0.8364, 0.5833], ["N", 0.5043, 0.3316, 0.5817], ["N", 0.6679, 0.6728, 0.5822], ["N", 0.832, 0.0064, 0.5812], ["N", 0.6657, 0.1689, 0.5825], ["N", 0.832, 0.5032, 0.5841], ["N", 0.999, 0.8392, 0.5824], ["N", 0.0011, 0.3433, 0.5846], ["Ga", 0.1672, 0.6678, 0.5423], ["Ga", 0.3335, 0.0008, 0.5424], ["Ga", 0.168, 0.1681, 0.5417], ["Ga", 0.3342, 0.5011, 0.5424], ["Ga", 0.4994, 0.8336, 0.542], ["Ga", 0.5009, 0.3323, 0.5412], ["Ga", 0.6675, 0.6674, 0.5412], ["Ga", 0.8327, 0.0, 0.5403], ["Ga", 0.6652, 0.167, 0.5413], ["Ga", 0.8327, 0.4996, 0.5426], ["Ga", 0.9998, 0.8333, 0.5414], ["Ga", 0.0013, 0.3362, 0.5419], ["N", 0.0, 0.5, 0.528], ["N", 0.1667, 0.8333, 0.528], ["N", 0.0, 0.0, 0.528], ["N", 0.1667, 0.3333, 0.528], ["N", 0.3333, 0.6667, 0.528], ["N", 0.3333, 0.1667, 0.528], ["N", 0.5, 0.5, 0.528], ["N", 0.6667, 0.8333, 0.528], ["N", 0.5, 0.0, 0.528], ["N", 0.6667, 0.3333, 0.528], ["N", 0.8333, 0.6667, 0.528], ["N", 0.8333, 0.1667, 0.528], ["Ga", 0.0, 0.5, 0.4863], ["Ga", 0.1667, 0.8333, 0.4863], ["Ga", 0.0, 0.0, 0.4863], ["Ga", 0.1667, 0.3333, 0.4863], ["Ga", 0.3333, 0.6667, 0.4863], ["Ga", 0.3333, 0.1667, 0.4863], ["Ga", 0.5, 0.5, 0.4863], ["Ga", 0.6667, 0.8333, 0.4863], ["Ga", 0.5, 0.0, 0.4863], ["Ga", 0.6667, 0.3333, 0.4863], ["Ga", 0.8333, 0.6667, 0.4863], ["Ga", 0.8333, 0.1667, 0.4863], ["N", 0.1667, 0.6667, 0.4727], ["N", 0.3333, 1.0, 0.4727], ["N", 0.1667, 0.1667, 0.4727], ["N", 0.3333, 0.5, 0.4727], ["N", 0.5, 0.8333, 0.4727], ["N", 0.5, 0.3333, 0.4727], ["N", 0.6667, 0.6667, 0.4727], ["N", 0.8333, 1.0, 0.4727], ["N", 0.6667, 0.1667, 0.4727], ["N", 0.8333, 0.5, 0.4727], ["N", 0.0, 0.8333, 0.4727], ["N", 1.0, 0.3333, 0.4727], ["Ga", 0.1667, 0.6667, 0.4311], ["Ga", 0.3333, 1.0, 0.4311], ["Ga", 0.1667, 0.1667, 0.4311], ["Ga", 0.3333, 0.5, 0.4311], ["Ga", 0.5, 0.8333, 0.4311], ["Ga", 0.5, 0.3333, 0.4311], ["Ga", 0.6667, 0.6667, 0.4311], ["Ga", 0.8333, 1.0, 0.4311], ["Ga", 0.6667, 0.1667, 0.4311], ["Ga", 0.8333, 0.5, 0.4311], ["Ga", 0.0, 0.8333, 0.4311], ["Ga", 1.0, 0.3333, 0.4311], ["N", 0.0, 0.5, 0.4175], ["N", 0.1667, 0.8333, 0.4175], ["N", 0.0, 0.0, 0.4175], ["N", 0.1667, 0.3333, 0.4175], ["N", 0.3333, 0.6667, 0.4175], ["N", 0.3333, 0.1667, 0.4175], ["N", 0.5, 0.5, 0.4175], ["N", 0.6667, 0.8333, 0.4175], ["N", 0.5, 0.0, 0.4175], ["N", 0.6667, 0.3333, 0.4175], ["N", 0.8333, 0.6667, 0.4175], ["N", 0.8333, 0.1667, 0.4175], ["Ga", 0.0, 0.5, 0.3758], ["Ga", 0.1667, 0.8333, 0.3758], ["Ga", 0.0, 0.0, 0.3758], ["Ga", 0.1667, 0.3333, 0.3758], ["Ga", 0.3333, 0.6667, 0.3758], ["Ga", 0.3333, 0.1667, 0.3758], ["Ga", 0.5, 0.5, 0.3758], ["Ga", 0.6667, 0.8333, 0.3758], ["Ga", 0.5, 0.0, 0.3758], ["Ga", 0.6667, 0.3333, 0.3758], ["Ga", 0.8333, 0.6667, 0.3758], ["Ga", 0.8333, 0.1667, 0.3758], ["N", 0.1667, 0.6667, 0.3622], ["N", 0.3333, 1.0, 0.3622], ["N", 0.1667, 0.1667, 0.3622], ["N", 0.3333, 0.5, 0.3622], ["N", 0.5, 0.8333, 0.3622], ["N", 0.5, 0.3333, 0.3622], ["N", 0.6667, 0.6667, 0.3622], ["N", 0.8333, 1.0, 0.3622], ["N", 0.6667, 0.1667, 0.3622], ["N", 0.8333, 0.5, 0.3622], ["N", 0.0, 0.8333, 0.3622], ["N", 1.0, 0.3333, 0.3622], ["H", 0.3333, 1.0, 0.3405], ["H", 0.1667, 0.1667, 0.3405], ["H", 0.3333, 0.5, 0.3405], ["H", 0.5, 0.8333, 0.3405], ["H", 0.6667, 0.6667, 0.3405], ["H", 0.6667, 0.1667, 0.3405], ["H", 0.8333, 0.5, 0.3405], ["H", 0.0, 0.8333, 0.3405], ["H", 1.0, 0.3333, 0.3405], ["Ga", 0.9793, 0.4774, 0.0005], ["Ga", 0.1678, 0.8274, 0.0011], ["Ga", 0.0035, 0.9948, 0.0017], ["Ga", 0.1685, 0.3331, 0.9987], ["Ga", 0.331, 0.6618, 0.9996], ["Ga", 0.3603, 0.1715, 0.9985], ["Ga", 0.5047, 0.5016, 0.0083], ["Ga", 0.6654, 0.8312, 0.9972], ["Ga", 0.5091, 0.9942, 0.0006], ["Ga", 0.6666, 0.3209, 0.9968], ["Ga", 0.8357, 0.6635, 0.0022], ["Ga", 0.8358, 0.1693, 0.9967], ["N", 0.1574, 0.6526, 0.0123], ["N", 0.34, 0.9964, 0.0124], ["N", 0.1791, 0.1665, 0.0095], ["N", 0.334, 0.4966, 0.0139], ["N", 0.498, 0.8229, 0.014], ["N", 0.5079, 0.3378, 0.0156], ["N", 0.6708, 0.6692, 0.0144], ["N", 0.8343, 0.9987, 0.0117], ["N", 0.6688, 0.1624, 0.0142], ["N", 0.8243, 0.4928, 0.0146], ["N", 0.0033, 0.8319, 0.0156], ["N", 0.0033, 0.3249, 0.0144], ["Ga", 0.1648, 0.664, 0.0546], ["Ga", 0.3348, 0.9997, 0.0548], ["Ga", 0.1692, 0.1675, 0.054], ["Ga", 0.3316, 0.4997, 0.0559], ["Ga", 0.5002, 0.832, 0.0551], ["Ga", 0.5016, 0.3323, 0.0565], ["Ga", 0.6692, 0.6694, 0.0561], ["Ga", 0.8324, 0.0005, 0.0541], ["Ga", 0.6679, 0.1672, 0.055], ["Ga", 0.8315, 0.4981, 0.0554], ["Ga", 0.0006, 0.8332, 0.0562], ["Ga", 0.9995, 0.3314, 0.0552], ["N", 0.0, 0.5, 0.0689], ["N", 0.1667, 0.8333, 0.0689], ["N", 0.0, 0.0, 0.0689], ["N", 0.1667, 0.3333, 0.0689], ["N", 0.3333, 0.6667, 0.0689], ["N", 0.3333, 0.1667, 0.0689], ["N", 0.5, 0.5, 0.0689], ["N", 0.6667, 0.8333, 0.0689], ["N", 0.5, 0.0, 0.0689], ["N", 0.6667, 0.3333, 0.0689], ["N", 0.8333, 0.6667, 0.0689], ["N", 0.8333, 0.1667, 0.0689], ["Ga", 0.0, 0.5, 0.1105], ["Ga", 0.1667, 0.8333, 0.1105], ["Ga", 0.0, 0.0, 0.1105], ["Ga", 0.1667, 0.3333, 0.1105], ["Ga", 0.3333, 0.6667, 0.1105], ["Ga", 0.3333, 0.1667, 0.1105], ["Ga", 0.5, 0.5, 0.1105], ["Ga", 0.6667, 0.8333, 0.1105], ["Ga", 0.5, 0.0, 0.1105], ["Ga", 0.6667, 0.3333, 0.1105], ["Ga", 0.8333, 0.6667, 0.1105], ["Ga", 0.8333, 0.1667, 0.1105], ["N", 0.1667, 0.6667, 0.1241], ["N", 0.3333, 1.0, 0.1241], ["N", 0.1667, 0.1667, 0.1241], ["N", 0.3333, 0.5, 0.1241], ["N", 0.5, 0.8333, 0.1241], ["N", 0.5, 0.3333, 0.1241], ["N", 0.6667, 0.6667, 0.1241], ["N", 0.8333, 1.0, 0.1241], ["N", 0.6667, 0.1667, 0.1241], ["N", 0.8333, 0.5, 0.1241], ["N", 0.0, 0.8333, 0.1241], ["N", 1.0, 0.3333, 0.1241], ["Ga", 0.1667, 0.6667, 0.1657], ["Ga", 0.3333, 1.0, 0.1657], ["Ga", 0.1667, 0.1667, 0.1657], ["Ga", 0.3333, 0.5, 0.1657], ["Ga", 0.5, 0.8333, 0.1657], ["Ga", 0.5, 0.3333, 0.1657], ["Ga", 0.6667, 0.6667, 0.1657], ["Ga", 0.8333, 1.0, 0.1657], ["Ga", 0.6667, 0.1667, 0.1657], ["Ga", 0.8333, 0.5, 0.1657], ["Ga", 0.0, 0.8333, 0.1657], ["Ga", 1.0, 0.3333, 0.1657], ["N", 0.0, 0.5, 0.1794], ["N", 0.1667, 0.8333, 0.1794], ["N", 0.0, 0.0, 0.1794], ["N", 0.1667, 0.3333, 0.1794], ["N", 0.3333, 0.6667, 0.1794], ["N", 0.3333, 0.1667, 0.1794], ["N", 0.5, 0.5, 0.1794], ["N", 0.6667, 0.8333, 0.1794], ["N", 0.5, 0.0, 0.1794], ["N", 0.6667, 0.3333, 0.1794], ["N", 0.8333, 0.6667, 0.1794], ["N", 0.8333, 0.1667, 0.1794], ["Ga", 0.0, 0.5, 0.221], ["Ga", 0.1667, 0.8333, 0.221], ["Ga", 0.0, 0.0, 0.221], ["Ga", 0.1667, 0.3333, 0.221], ["Ga", 0.3333, 0.6667, 0.221], ["Ga", 0.3333, 0.1667, 0.221], ["Ga", 0.5, 0.5, 0.221], ["Ga", 0.6667, 0.8333, 0.221], ["Ga", 0.5, 0.0, 0.221], ["Ga", 0.6667, 0.3333, 0.221], ["Ga", 0.8333, 0.6667, 0.221], ["Ga", 0.8333, 0.1667, 0.221], ["N", 0.1667, 0.6667, 0.2346], ["N", 0.3333, 1.0, 0.2346], ["N", 0.1667, 0.1667, 0.2346], ["N", 0.3333, 0.5, 0.2346], ["N", 0.5, 0.8333, 0.2346], ["N", 0.5, 0.3333, 0.2346], ["N", 0.6667, 0.6667, 0.2346], ["N", 0.8333, 1.0, 0.2346], ["N", 0.6667, 0.1667, 0.2346], ["N", 0.8333, 0.5, 0.2346], ["N", 0.0, 0.8333, 0.2346], ["N", 1.0, 0.3333, 0.2346], ["H", 0.3333, 1.0, 0.2563], ["H", 0.1667, 0.1667, 0.2563], ["H", 0.3333, 0.5, 0.2563], ["H", 0.5, 0.8333, 0.2563], ["H", 0.6667, 0.6667, 0.2563], ["H", 0.6667, 0.1667, 0.2563], ["H", 0.8333, 0.5, 0.2563], ["H", 0.0, 0.8333, 0.2563], ["H", 1.0, 0.3333, 0.2563], ["O", 0.5179, 0.021, 0.6363], ["Si", 0.3626, 0.5298, 0.7489], ["O", 0.3066, 0.4951, 0.9153], ["O", 0.3802, 0.8293, 0.8241], ["O", 0.8442, 0.3406, 0.9724], ["O", 0.7775, 0.1622, 0.8569], ["Si", 0.1283, 0.737, 0.7032], ["O", 0.001, 0.9477, 0.961], ["O", 0.64, 0.4234, 0.9029], ["O", 0.9088, 0.1284, 0.9563], ["Si", 0.1703, 0.4091, 0.835], ["Si", 0.3711, 0.2495, 0.7511], ["O", 0.9991, 0.6521, 0.8503], ["O", 0.3107, 0.3571, 0.7449], ["O", 0.4141, 0.6132, 0.7776], ["Si", 0.4856, 0.2, 0.6961], ["Si", 0.6496, 0.1469, 0.6523], ["O", 0.7017, 0.8439, 0.7203], ["Si", 0.0072, 0.7971, 0.95], ["O", 0.0497, 0.0234, 0.8172], ["Si", 0.6884, 0.8034, 0.9272], ["O", 0.4895, 0.739, 0.6828], ["O", 0.328, 0.2188, 0.8336], ["O", 0.3412, 0.695, 0.6365], ["O", 0.5782, 0.0784, 0.8217], ["O", 0.2639, 0.7646, 0.6859], ["O", 0.1446, 0.3443, 0.6359], ["O", 0.799, 0.6387, 0.7503], ["O", 0.8276, 0.0719, 0.8095], ["O", 0.6796, 0.6426, 0.6897], ["Si", 0.8393, 0.5725, 0.838], ["O", 0.4833, 0.5163, 0.8757], ["O", 0.5768, 0.4761, 0.629], ["O", 0.4942, 0.2564, 0.7298], ["O", 0.8694, 0.1145, 0.7165], ["O", 0.3337, 0.276, 0.8991], ["O", 0.5925, 0.8696, 0.9174], ["Si", 0.9242, 0.0135, 0.7957], ["O", 0.1374, 0.0459, 0.8673], ["Si", 0.198, 0.1167, 0.8973], ["Si", 0.2296, 0.5201, 0.9424], ["O", 0.8178, 0.8431, 0.7893], ["O", 0.7456, 0.6052, 0.8601], ["O", 0.7865, 0.1176, 0.6491], ["Si", 0.3348, 0.9352, 0.8963], ["O", 0.5965, 0.9897, 0.9672], ["Y", 0.1613, 0.7037, 0.8171], ["O", 0.6677, 0.6701, 0.9102], ["O", 0.6353, 0.8819, 0.8414], ["O", 0.9978, 0.7145, 0.6817], ["Si", 0.8283, 0.9924, 0.6475], ["Si", 0.7033, 0.041, 0.8322], ["O", 0.0365, 0.5946, 0.7215], ["Si", 0.8712, 0.3301, 0.8545], ["Y", 0.5179, 0.226, 0.9218], ["Si", 0.075, 0.5272, 0.7495], ["O", 0.6794, 0.7805, 0.9609], ["O", 0.2632, 0.9683, 0.8257], ["Si", 0.1907, 0.0652, 0.8342], ["O", 0.8424, 0.9281, 0.9174], ["Si", 0.0018, 0.706, 0.6462], ["O", 0.2371, 0.0941, 0.7501], ["O", 0.5029, 0.2274, 0.9679], ["Si", 0.3326, 0.6801, 0.6701], ["Y", 0.9138, 0.3044, 0.931], ["O", 0.7927, 0.4065, 0.839], ["Si", 0.1046, 0.9435, 0.7428], ["Y", 0.1448, 0.0629, 0.6668], ["Y", 0.7772, 0.5512, 0.7091], ["Y", 0.0318, 0.6287, 0.8963], ["Si", 0.215, 0.3832, 0.6668], ["O", 0.9816, 0.0475, 0.6317], ["O", 0.2227, 0.3462, 0.8094], ["O", 0.2413, 0.7778, 0.8888], ["O", 0.2049, 0.3633, 0.8661], ["O", 0.9968, 0.7798, 0.9166], ["O", 0.1568, 0.3744, 0.9609], ["O", 0.8792, 0.9544, 0.677], ["O", 0.4296, 0.023, 0.8688], ["O", 0.2183, 0.52, 0.68], ["O", 0.4369, 0.9755, 0.9239], ["Si", 0.3764, 0.3486, 0.8111], ["O", 0.6008, 0.1549, 0.6857], ["O", 0.0216, 0.5775, 0.6363], ["O", 0.7007, 0.2951, 0.6362], ["O", 0.0931, 0.527, 0.9311], ["O", 0.7016, 0.8581, 0.6334], ["O", 0.4834, 0.5925, 0.7257], ["O", 0.8589, 0.6923, 0.6353], ["O", 0.6858, 0.1593, 0.9232], ["O", 0.9182, 0.3917, 0.8866], ["O", 0.035, 0.8452, 0.7706], ["O", 0.1452, 0.2461, 0.6873], ["Y", 0.055, 0.2565, 0.7365], ["O", 0.856, 0.6374, 0.8062], ["Si", 0.5879, 0.7047, 0.7029], ["O", 0.2732, 0.0345, 0.91], ["Si", 0.5875, 0.9962, 0.9332], ["O", 0.213, 0.5146, 0.7391], ["O", 0.1342, 0.8607, 0.6366], ["O", 0.9544, 0.3697, 0.7511], ["O", 0.3381, 0.6513, 0.9609], ["O", 0.8756, 0.6657, 0.9647], ["Si", 0.9573, 0.035, 0.9386], ["Si", 0.3312, 0.4187, 0.8888], ["Si", 0.4688, 0.3718, 0.6519], ["O", 0.2555, 0.5764, 0.8337], ["O", 0.1568, 0.8325, 0.9627], ["O", 0.3475, 0.2197, 0.6369], ["O", 0.0067, 0.3632, 0.8346], ["O", 0.4954, 0.4964, 0.821], ["O", 0.1691, 0.8675, 0.7236], ["O", 0.1126, 0.6268, 0.7762], ["Si", 0.8537, 0.9679, 0.7111], ["O", 0.3264, 0.0971, 0.6888], ["O", 0.0906, 0.1309, 0.9185], ["Y", 0.4848, 0.6884, 0.8199], ["O", 0.3821, 0.44, 0.6646], ["Si", 0.4215, 0.9828, 0.8345], ["Si", 0.8679, 0.7334, 0.7781], ["Si", 0.6379, 0.5512, 0.887], ["O", 0.5506, 0.3518, 0.6792], ["O", 0.4241, 0.2918, 0.7834], ["O", 0.9933, 0.9554, 0.7215], ["O", 0.0031, 0.103, 0.7688]]}, "structure_after_r2scan": {"lattice_angstrom": [[9.567, 5.524, 0.0], [-9.567, 5.524, 0.0], [0.0, 0.0, 47.011]], "sites_fractional": [["Ga", 0.9978, 0.5099, 0.5981], ["Ga", 0.16, 0.8389, 0.5992], ["Ga", 0.9943, 0.0042, 0.5969], ["Ga", 0.1625, 0.3369, 0.5985], ["Ga", 0.3293, 0.6712, 0.5986], ["Ga", 0.3347, 0.1767, 0.5978], ["Ga", 0.5016, 0.5035, 0.5949], ["Ga", 0.6625, 0.8365, 0.5956], ["Ga", 0.4964, 0.0014, 0.5971], ["Ga", 0.6663, 0.3358, 0.5962], ["Ga", 0.8255, 0.6682, 0.5967], ["Ga", 0.8275, 0.172, 0.5951], ["N", 0.1658, 0.6752, 0.5838], ["N", 0.328, 0.0041, 0.5854], ["N", 0.1639, 0.1703, 0.5843], ["N", 0.3306, 0.5032, 0.5846], ["N", 0.4949, 0.8348, 0.5833], ["N", 0.4999, 0.3342, 0.582], ["N", 0.6646, 0.6723, 0.5822], ["N", 0.8315, 0.0071, 0.5824], ["N", 0.6621, 0.167, 0.5818], ["N", 0.8299, 0.5032, 0.5828], ["N", 0.9954, 0.8384, 0.5835], ["N", 0.9965, 0.3402, 0.5846], ["Ga", 0.1668, 0.6683, 0.5424], ["Ga", 0.332, 0.0002, 0.5427], ["Ga", 0.1664, 0.1672, 0.5424], ["Ga", 0.3326, 0.5007, 0.5424], ["Ga", 0.4989, 0.8333, 0.542], ["Ga", 0.5002, 0.3327, 0.5413], ["Ga", 0.6672, 0.6675, 0.5412], ["Ga", 0.8335, 0.0009, 0.5413], ["Ga", 0.6659, 0.1665, 0.5411], ["Ga", 0.833, 0.5002, 0.5418], ["Ga", 0.9997, 0.834, 0.5421], ["Ga", 0.9998, 0.3349, 0.5423], ["N", 0.0, 0.5, 0.528], ["N", 0.1667, 0.8333, 0.528], ["N", 0.0, 0.0, 0.528], ["N", 0.1667, 0.3333, 0.528], ["N", 0.3333, 0.6667, 0.528], ["N", 0.3333, 0.1667, 0.528], ["N", 0.5, 0.5, 0.528], ["N", 0.6667, 0.8333, 0.528], ["N", 0.5, 0.0, 0.528], ["N", 0.6667, 0.3333, 0.528], ["N", 0.8333, 0.6667, 0.528], ["N", 0.8333, 0.1667, 0.528], ["Ga", 0.0, 0.5, 0.4863], ["Ga", 0.1667, 0.8333, 0.4863], ["Ga", 0.0, 0.0, 0.4863], ["Ga", 0.1667, 0.3333, 0.4863], ["Ga", 0.3333, 0.6667, 0.4863], ["Ga", 0.3333, 0.1667, 0.4863], ["Ga", 0.5, 0.5, 0.4863], ["Ga", 0.6667, 0.8333, 0.4863], ["Ga", 0.5, 0.0, 0.4863], ["Ga", 0.6667, 0.3333, 0.4863], ["Ga", 0.8333, 0.6667, 0.4863], ["Ga", 0.8333, 0.1667, 0.4863], ["N", 0.1667, 0.6667, 0.4727], ["N", 0.3333, 1.0, 0.4727], ["N", 0.1667, 0.1667, 0.4727], ["N", 0.3333, 0.5, 0.4727], ["N", 0.5, 0.8333, 0.4727], ["N", 0.5, 0.3333, 0.4727], ["N", 0.6667, 0.6667, 0.4727], ["N", 0.8333, 1.0, 0.4727], ["N", 0.6667, 0.1667, 0.4727], ["N", 0.8333, 0.5, 0.4727], ["N", 0.0, 0.8333, 0.4727], ["N", 1.0, 0.3333, 0.4727], ["Ga", 0.1667, 0.6667, 0.4311], ["Ga", 0.3333, 1.0, 0.4311], ["Ga", 0.1667, 0.1667, 0.4311], ["Ga", 0.3333, 0.5, 0.4311], ["Ga", 0.5, 0.8333, 0.4311], ["Ga", 0.5, 0.3333, 0.4311], ["Ga", 0.6667, 0.6667, 0.4311], ["Ga", 0.8333, 1.0, 0.4311], ["Ga", 0.6667, 0.1667, 0.4311], ["Ga", 0.8333, 0.5, 0.4311], ["Ga", 0.0, 0.8333, 0.4311], ["Ga", 1.0, 0.3333, 0.4311], ["N", 0.0, 0.5, 0.4175], ["N", 0.1667, 0.8333, 0.4175], ["N", 0.0, 0.0, 0.4175], ["N", 0.1667, 0.3333, 0.4175], ["N", 0.3333, 0.6667, 0.4175], ["N", 0.3333, 0.1667, 0.4175], ["N", 0.5, 0.5, 0.4175], ["N", 0.6667, 0.8333, 0.4175], ["N", 0.5, 0.0, 0.4175], ["N", 0.6667, 0.3333, 0.4175], ["N", 0.8333, 0.6667, 0.4175], ["N", 0.8333, 0.1667, 0.4175], ["Ga", 0.0, 0.5, 0.3758], ["Ga", 0.1667, 0.8333, 0.3758], ["Ga", 0.0, 0.0, 0.3758], ["Ga", 0.1667, 0.3333, 0.3758], ["Ga", 0.3333, 0.6667, 0.3758], ["Ga", 0.3333, 0.1667, 0.3758], ["Ga", 0.5, 0.5, 0.3758], ["Ga", 0.6667, 0.8333, 0.3758], ["Ga", 0.5, 0.0, 0.3758], ["Ga", 0.6667, 0.3333, 0.3758], ["Ga", 0.8333, 0.6667, 0.3758], ["Ga", 0.8333, 0.1667, 0.3758], ["N", 0.1667, 0.6667, 0.3622], ["N", 0.3333, 1.0, 0.3622], ["N", 0.1667, 0.1667, 0.3622], ["N", 0.3333, 0.5, 0.3622], ["N", 0.5, 0.8333, 0.3622], ["N", 0.5, 0.3333, 0.3622], ["N", 0.6667, 0.6667, 0.3622], ["N", 0.8333, 1.0, 0.3622], ["N", 0.6667, 0.1667, 0.3622], ["N", 0.8333, 0.5, 0.3622], ["N", 0.0, 0.8333, 0.3622], ["N", 1.0, 0.3333, 0.3622], ["H", 0.3333, 1.0, 0.3405], ["H", 0.1667, 0.1667, 0.3405], ["H", 0.3333, 0.5, 0.3405], ["H", 0.5, 0.8333, 0.3405], ["H", 0.6667, 0.6667, 0.3405], ["H", 0.6667, 0.1667, 0.3405], ["H", 0.8333, 0.5, 0.3405], ["H", 0.0, 0.8333, 0.3405], ["H", 1.0, 0.3333, 0.3405], ["Ga", 0.9804, 0.4781, 0.0001], ["Ga", 0.1701, 0.8286, 0.0011], ["Ga", 0.0046, 0.9955, 0.0013], ["Ga", 0.1695, 0.3336, 0.9985], ["Ga", 0.3323, 0.6618, 0.999], ["Ga", 0.3615, 0.172, 0.9982], ["Ga", 0.5057, 0.5025, 0.0078], ["Ga", 0.6673, 0.8319, 0.9959], ["Ga", 0.5123, 0.9951, 0.0003], ["Ga", 0.6668, 0.3216, 0.9968], ["Ga", 0.8376, 0.6641, 0.0016], ["Ga", 0.8358, 0.1704, 0.9966], ["N", 0.1593, 0.6532, 0.012], ["N", 0.3428, 0.9975, 0.0123], ["N", 0.1798, 0.1669, 0.0095], ["N", 0.3349, 0.4969, 0.0138], ["N", 0.4998, 0.8231, 0.0135], ["N", 0.5087, 0.3383, 0.0155], ["N", 0.6727, 0.6701, 0.0139], ["N", 0.8356, 0.9993, 0.0112], ["N", 0.67, 0.1638, 0.0142], ["N", 0.8255, 0.4931, 0.0144], ["N", 0.0049, 0.8328, 0.0154], ["N", 0.0043, 0.3256, 0.0143], ["Ga", 0.1649, 0.6639, 0.0544], ["Ga", 0.3352, 0.9998, 0.0547], ["Ga", 0.1693, 0.1675, 0.0539], ["Ga", 0.3316, 0.4997, 0.0557], ["Ga", 0.5004, 0.8319, 0.0548], ["Ga", 0.5017, 0.3326, 0.0564], ["Ga", 0.6695, 0.6697, 0.0557], ["Ga", 0.8325, 0.0004, 0.0538], ["Ga", 0.6678, 0.1673, 0.055], ["Ga", 0.8315, 0.4983, 0.0553], ["Ga", 0.0006, 0.8332, 0.056], ["Ga", 0.9996, 0.3316, 0.0551], ["N", 0.0, 0.5, 0.0689], ["N", 0.1667, 0.8333, 0.0689], ["N", 0.0, 0.0, 0.0689], ["N", 0.1667, 0.3333, 0.0689], ["N", 0.3333, 0.6667, 0.0689], ["N", 0.3333, 0.1667, 0.0689], ["N", 0.5, 0.5, 0.0689], ["N", 0.6667, 0.8333, 0.0689], ["N", 0.5, 0.0, 0.0689], ["N", 0.6667, 0.3333, 0.0689], ["N", 0.8333, 0.6667, 0.0689], ["N", 0.8333, 0.1667, 0.0689], ["Ga", 0.0, 0.5, 0.1105], ["Ga", 0.1667, 0.8333, 0.1105], ["Ga", 0.0, 0.0, 0.1105], ["Ga", 0.1667, 0.3333, 0.1105], ["Ga", 0.3333, 0.6667, 0.1105], ["Ga", 0.3333, 0.1667, 0.1105], ["Ga", 0.5, 0.5, 0.1105], ["Ga", 0.6667, 0.8333, 0.1105], ["Ga", 0.5, 0.0, 0.1105], ["Ga", 0.6667, 0.3333, 0.1105], ["Ga", 0.8333, 0.6667, 0.1105], ["Ga", 0.8333, 0.1667, 0.1105], ["N", 0.1667, 0.6667, 0.1241], ["N", 0.3333, 1.0, 0.1241], ["N", 0.1667, 0.1667, 0.1241], ["N", 0.3333, 0.5, 0.1241], ["N", 0.5, 0.8333, 0.1241], ["N", 0.5, 0.3333, 0.1241], ["N", 0.6667, 0.6667, 0.1241], ["N", 0.8333, 1.0, 0.1241], ["N", 0.6667, 0.1667, 0.1241], ["N", 0.8333, 0.5, 0.1241], ["N", 0.0, 0.8333, 0.1241], ["N", 1.0, 0.3333, 0.1241], ["Ga", 0.1667, 0.6667, 0.1657], ["Ga", 0.3333, 1.0, 0.1657], ["Ga", 0.1667, 0.1667, 0.1657], ["Ga", 0.3333, 0.5, 0.1657], ["Ga", 0.5, 0.8333, 0.1657], ["Ga", 0.5, 0.3333, 0.1657], ["Ga", 0.6667, 0.6667, 0.1657], ["Ga", 0.8333, 1.0, 0.1657], ["Ga", 0.6667, 0.1667, 0.1657], ["Ga", 0.8333, 0.5, 0.1657], ["Ga", 0.0, 0.8333, 0.1657], ["Ga", 1.0, 0.3333, 0.1657], ["N", 0.0, 0.5, 0.1794], ["N", 0.1667, 0.8333, 0.1794], ["N", 0.0, 0.0, 0.1794], ["N", 0.1667, 0.3333, 0.1794], ["N", 0.3333, 0.6667, 0.1794], ["N", 0.3333, 0.1667, 0.1794], ["N", 0.5, 0.5, 0.1794], ["N", 0.6667, 0.8333, 0.1794], ["N", 0.5, 0.0, 0.1794], ["N", 0.6667, 0.3333, 0.1794], ["N", 0.8333, 0.6667, 0.1794], ["N", 0.8333, 0.1667, 0.1794], ["Ga", 0.0, 0.5, 0.221], ["Ga", 0.1667, 0.8333, 0.221], ["Ga", 0.0, 0.0, 0.221], ["Ga", 0.1667, 0.3333, 0.221], ["Ga", 0.3333, 0.6667, 0.221], ["Ga", 0.3333, 0.1667, 0.221], ["Ga", 0.5, 0.5, 0.221], ["Ga", 0.6667, 0.8333, 0.221], ["Ga", 0.5, 0.0, 0.221], ["Ga", 0.6667, 0.3333, 0.221], ["Ga", 0.8333, 0.6667, 0.221], ["Ga", 0.8333, 0.1667, 0.221], ["N", 0.1667, 0.6667, 0.2346], ["N", 0.3333, 1.0, 0.2346], ["N", 0.1667, 0.1667, 0.2346], ["N", 0.3333, 0.5, 0.2346], ["N", 0.5, 0.8333, 0.2346], ["N", 0.5, 0.3333, 0.2346], ["N", 0.6667, 0.6667, 0.2346], ["N", 0.8333, 1.0, 0.2346], ["N", 0.6667, 0.1667, 0.2346], ["N", 0.8333, 0.5, 0.2346], ["N", 0.0, 0.8333, 0.2346], ["N", 1.0, 0.3333, 0.2346], ["H", 0.3333, 1.0, 0.2563], ["H", 0.1667, 0.1667, 0.2563], ["H", 0.3333, 0.5, 0.2563], ["H", 0.5, 0.8333, 0.2563], ["H", 0.6667, 0.6667, 0.2563], ["H", 0.6667, 0.1667, 0.2563], ["H", 0.8333, 0.5, 0.2563], ["H", 0.0, 0.8333, 0.2563], ["H", 1.0, 0.3333, 0.2563], ["O", 0.5131, 0.026, 0.6356], ["Si", 0.4018, 0.5472, 0.7469], ["O", 0.3143, 0.4919, 0.9147], ["O", 0.4085, 0.8202, 0.8304], ["O", 0.8483, 0.3417, 0.9718], ["O", 0.8117, 0.1642, 0.8549], ["Si", 0.1044, 0.7356, 0.7035], ["O", 0.0059, 0.9479, 0.9607], ["O", 0.6459, 0.4241, 0.9021], ["O", 0.9171, 0.1292, 0.9549], ["Si", 0.1854, 0.402, 0.834], ["Si", 0.3651, 0.2442, 0.7476], ["O", 0.004, 0.6479, 0.8494], ["O", 0.328, 0.3714, 0.7444], ["O", 0.465, 0.6232, 0.776], ["Si", 0.4959, 0.208, 0.6941], ["Si", 0.6463, 0.1598, 0.6486], ["O", 0.6673, 0.8624, 0.7225], ["Si", 0.0135, 0.7985, 0.9498], ["O", 0.0658, 0.9993, 0.8159], ["Si", 0.6971, 0.8029, 0.9261], ["O", 0.456, 0.7326, 0.6855], ["O", 0.3374, 0.2047, 0.8335], ["O", 0.3255, 0.6867, 0.6369], ["O", 0.6012, 0.0699, 0.8228], ["O", 0.2351, 0.7602, 0.6843], ["O", 0.1365, 0.3288, 0.6367], ["O", 0.7741, 0.6212, 0.7493], ["O", 0.858, 0.0699, 0.8077], ["O", 0.6954, 0.7067, 0.6843], ["Si", 0.8461, 0.5649, 0.836], ["O", 0.4891, 0.5151, 0.874], ["O", 0.5456, 0.4919, 0.6314], ["O", 0.495, 0.2566, 0.7281], ["O", 0.8537, 0.1328, 0.73], ["O", 0.3434, 0.2741, 0.8983], ["O", 0.6018, 0.871, 0.9171], ["Si", 0.9356, 0.9873, 0.7959], ["O", 0.1461, 0.0373, 0.8669], ["Si", 0.2082, 0.1139, 0.8965], ["Si", 0.2362, 0.5196, 0.9416], ["O", 0.8169, 0.8211, 0.7914], ["O", 0.7489, 0.5979, 0.8577], ["O", 0.788, 0.1377, 0.6377], ["Si", 0.3469, 0.9328, 0.897], ["O", 0.6102, 0.9927, 0.9677], ["Y", 0.1901, 0.6938, 0.8218], ["O", 0.6764, 0.6721, 0.908], ["O", 0.6725, 0.8806, 0.8406], ["O", 0.9608, 0.6655, 0.6828], ["Si", 0.8131, 0.0003, 0.6467], ["Si", 0.7328, 0.0379, 0.8313], ["O", 0.0692, 0.6246, 0.7284], ["Si", 0.8882, 0.3326, 0.8536], ["Y", 0.5248, 0.2262, 0.921], ["Si", 0.14, 0.569, 0.752], ["O", 0.6859, 0.7777, 0.9599], ["O", 0.2857, 0.9569, 0.8283], ["Si", 0.2053, 0.0485, 0.8344], ["O", 0.8511, 0.9277, 0.9165], ["Si", 0.9813, 0.6812, 0.6471], ["O", 0.2194, 0.1056, 0.7392], ["O", 0.5054, 0.2286, 0.9674], ["Si", 0.3034, 0.6715, 0.6704], ["Y", 0.9196, 0.3055, 0.9307], ["O", 0.8009, 0.3992, 0.8383], ["Si", 0.0635, 0.9575, 0.7407], ["Y", 0.1368, 0.0435, 0.6733], ["Y", 0.7241, 0.5619, 0.7054], ["Y", 0.0358, 0.63, 0.8956], ["Si", 0.1926, 0.37, 0.6685], ["O", 0.9671, 0.0229, 0.6369], ["O", 0.2209, 0.3228, 0.8089], ["O", 0.2464, 0.779, 0.8872], ["O", 0.2092, 0.3535, 0.8659], ["O", 0.006, 0.7837, 0.9164], ["O", 0.1613, 0.3751, 0.9604], ["O", 0.811, 0.0103, 0.6801], ["O", 0.4553, 0.024, 0.8712], ["O", 0.1917, 0.5089, 0.6795], ["O", 0.4388, 0.9648, 0.9259], ["Si", 0.3755, 0.3254, 0.8094], ["O", 0.615, 0.1699, 0.6831], ["O", 0.0093, 0.5606, 0.6356], ["O", 0.6851, 0.3063, 0.6341], ["O", 0.1017, 0.5284, 0.9297], ["O", 0.687, 0.8628, 0.6337], ["O", 0.5192, 0.5898, 0.722], ["O", 0.84, 0.6687, 0.6353], ["O", 0.6896, 0.1573, 0.9228], ["O", 0.9266, 0.3913, 0.8861], ["O", 0.0186, 0.8281, 0.7636], ["O", 0.1168, 0.2349, 0.6899], ["Y", 0.0665, 0.255, 0.7382], ["O", 0.8595, 0.6184, 0.8034], ["Si", 0.582, 0.7289, 0.7013], ["O", 0.2875, 0.0359, 0.9094], ["Si", 0.5947, 0.9951, 0.9336], ["O", 0.2777, 0.5744, 0.7366], ["O", 0.1129, 0.8412, 0.6392], ["O", 0.0385, 0.4073, 0.7586], ["O", 0.3441, 0.6503, 0.9604], ["O", 0.8823, 0.6656, 0.9643], ["Si", 0.9658, 0.0355, 0.9376], ["Si", 0.3386, 0.4158, 0.888], ["Si", 0.4496, 0.3706, 0.6526], ["O", 0.2897, 0.566, 0.832], ["O", 0.1626, 0.8343, 0.9626], ["O", 0.342, 0.2201, 0.6369], ["O", 0.0308, 0.3863, 0.8342], ["O", 0.5, 0.4721, 0.818], ["O", 0.117, 0.8827, 0.7133], ["O", 0.1821, 0.6696, 0.779], ["Si", 0.8173, 0.9941, 0.7139], ["O", 0.3406, 0.1017, 0.6858], ["O", 0.1014, 0.1274, 0.9178], ["Y", 0.5184, 0.6815, 0.8193], ["O", 0.3572, 0.4167, 0.671], ["Si", 0.4475, 0.9761, 0.8372], ["Si", 0.8615, 0.7132, 0.7757], ["Si", 0.6447, 0.5501, 0.8852], ["O", 0.5516, 0.3633, 0.6784], ["O", 0.3981, 0.2513, 0.7812], ["O", 0.9545, 0.9651, 0.7163], ["O", 0.0113, 0.0528, 0.7656]]}, "definitions": "The barrier for holes is the channel's valence edge less the insulator's, and that for electrons is the insulator's conduction edge less the channel's. By our own rule, the glass's valence edge passes over one filled level for every 20 anions, which in oxides usually puts it 0.2 to 0.7 eV under the highest, and with nitrogen can put it further. Its conduction edge passes over up to as many empty levels that are spread over fewer than ten atoms.", "run_times": ["r²SCAN and HSE06 on the channel's crystal (4 atoms): 11 s on 16 vCPUs (Intel Xeon).", "melt, quench and vibrations of the glass with PET-MAD, 6 runs (116 atoms): 2,917 to 3,143 s each on 4 vCPUs (AMD EPYC).", "r²SCAN relaxation of the glass in the DFT code, 6 runs (116 atoms): 120 to 729 s each on 16 vCPUs (AMD EPYC, Intel Xeon).", "levels of the glass in the DFT code, once with HSE06 and twice with dielectric-dependent PBE0, 6 runs (116 atoms): 244 to 573 s each on 16 vCPUs (AMD EPYC, Intel Xeon).", "melt and quench of the insulator on the channel with PET-MAD, 10 runs (293 atoms): 871 to 1,643 s each on 16 vCPUs (AMD EPYC, Intel Xeon).", "r²SCAN relaxation of the stack in the DFT code, 10 runs (383 atoms): 288 to 1,454 s each on 16 vCPUs (AMD EPYC, Intel Xeon)."]}